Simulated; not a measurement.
{"formula": "CaMgAu4", "space_group": "C2/m", "property": "optical response and colour of a metal", "method": {"name": "r²SCAN", "program": "dft", "known_error": "In our tests on 21 metals, its reflectance near 633 nm missed the measured one by 4 percentage points in the median, but by 19 to 28 in copper, TiN and AuAl₂, and in an earlier test by 38 in VN."}, "notes": ["The spectrum is that of independent particles, without local fields or spin–orbit coupling. The free electrons' damping isn't calculated, but taken as 0.1 eV. The transitions between bands are smeared by 0.1 eV, and their lifetimes, which would smooth peaks and dips, are left out.", "A reflectance is a flat surface's at normal incidence, and the colour is that of its mirror reflection in daylight. They and ε are means over polarisations. The film is free-standing and has that mean ε, and the sunlight is AM1.5G. The sphere is far smaller than the wavelength, and a value for a range is a mean over photon energy. The dip is the lowest clear local minimum from 390 to 750 nm, and its place is only rough.", "r²SCAN puts the filled d bands of Au too high, so any transitions from them begin too low, in a true metal by some tenths of an eV.", "The lowest plasmon is taken as the first energy at which ε₁ rises through zero with an ε₂ under 2, or under 5 if that zero is sharp. The strongest peak of energy loss can lie far higher. Over 8 eV ε₁ often grazes zero, so the plasmon can be many eV wide, and another zero could have counted. Its energy hasn't been tested against measurement."], "values": {"unscreened_plasma_energy_of_free_electrons_eV": 5.88, "least_unscreened_plasma_energy_over_polarisations_eV": 5.01, "polarisation_of_plasmon_and_onset": "in the direction in which the crystal conducts best", "lowest_plasmon_eV": 10.12, "interband_onset_eV": null, "reflectance_percent": {"450 nm": 58, "550 nm": 70, "633 nm": 65, "650 nm": 64}, "permittivity_at_633_nm": {"ε1": -8.0, "ε2": 19}, "dip_in_reflectance": {"wavelength_nm": 700, "reflectance_percent": 62}, "interband_ε2": {"0.5 eV": 42, "0.75 eV": 32, "1 eV": 24, "1.25 eV": 18, "1.5 eV": 17, "2 eV": 18, "3 eV": 5.3, "5 eV": 5.3}, "plasmonic_quality_−ε1/ε2_at_633_nm": 0.43, "colour_CIELAB": {"L*": 86, "a*": -6, "b*": 9, "C*": 11}, "sunlight_absorbed_by_an_opaque_piece_percent": 33, "daylight_through_a_10_nm_film_percent": 28, "width_of_hyperbolic_range_eV": 0.0, "absorption_of_a_small_sphere_in_water_um2_per_um3": {"400 to 700 nm": 28, "700 to 1350 nm": 5.4}, "mean_interband_ε2_from_800_to_2500_nm": 25}, "structure": {"cell": {"a": 9.448, "b": 3.7, "c": 7.191, "beta": 109.89}, "sites": [["Ca", "2a", 0, 0, 0], ["Mg", "2c", 0, 0, 0.5], ["Au", "4i", 0.3405, 0, 0.206], ["Au", "4i", 0.338, 0, 0.6541]], "relaxed_in": "r²SCAN", "starting_structure": "a calculated one from the Alexandria database"}, "ground_state": {"method": "r²SCAN", "program": "dft", "energy_above_hull_meV_per_atom": 63, "magnetic_order": "none"}, "notes_on_the_results": {"notes": ["The free electrons' plasma energy is 5.88 eV (6.8 nearly perpendicular to the bc plane, 5.7 along b and 5.0 at 7° from c). The plasmon is given for light polarised in the direction in which the crystal conducts best. That polarisation's ε₁ first rises through zero at 3.25 eV, but with an ε₂ of 5.4 that is too damped to count as a plasmon. The lowest zero that is sharp, or has little loss, is the plasmon at 10.12 eV.", "Up to 8 eV, the mean ε₂ of the transitions between bands has a local peak of 6.6 at 4.1 eV. For light polarised in the direction in which the crystal conducts best, the ε₂ of the transitions between bands is already over 1 at 0.3 eV, the lowest energy that is looked at, so no onset is given. A clear window, in which it stays under 1 just above the plasmon, is looked for only where the plasmon lies under 5 eV.", "At 633 nm, by axis, ε is −14 + 11i along a, −11 + 25i along b and 1.8 + 20i perpendicular to the ab plane. Depending on the polarisation, the reflectance runs from 53 to 75%, a contrast of 21 points by the unrounded values.", "The absorption of a small sphere of it in water has no strong, clear peak between 0.5 and 5 eV, but rises to 80 μm² per μm³ by 5 eV. The sphere's plasmon needs ε₁ near −3.5 and a small ε₂.", "From 3.20 eV to 4.10 eV, ε₁ is negative for one polarisation and positive for another, and that is the widest of several such stretches. But to count as hyperbolic it has to be larger in size than ε₂ in both, and no such range is 0.05 eV wide. Within that stretch it comes nearest at 3.40 eV, where ε is −1.5 + 6.0i at 13° from c and 0.77 + 6.3i at 33° from a."]}, "run_times": {"this_property": ["r²SCAN single point with independent-particle optics (6 atoms, 480 k-points, 240-point k-mesh for the optics, 89 bands, k·p interpolation between the k-points): 79 s on 4 vCPUs (AMD EPYC)."]}}